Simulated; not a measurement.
{"formula": "Ta3B4", "space_group": "Immm", "property": "pair of antisites", "of": {"defect": "B and Ta on each other's sites", "ends_as": "another defect, in which an exchanged atom lies far from the site that it was given", "charge": 0}, "method": {"name": "r²SCAN supercell, relaxed in a fixed cell", "program": "dft", "known_error": "It wasn't checked against measurement; in seven tests a larger cell changed it by up to 0.34 eV, and may change it by more where the two atoms aren't neighbours or leave their sites."}, "notes": ["Two nearby atoms of unlike elements, from among B and Ta, were exchanged in a supercell of 63 atoms that repeats every 9.4 Å, and all atoms were relaxed in the fixed cell.", "An element's sites are numbered in the order in which the structure lists them.", "The values leave out spin–orbit coupling."], "caution": "Some of these results are doubtful; see the notes after them.", "structure": {"cell": {"a": 3.134, "b": 3.288, "c": 13.997}, "sites": [["Ta", "2a", 0, 0, 0], ["Ta", "4j", 0.5, 0, 0.1851], ["B", "4i", 0, 0, 0.4359], ["B", "4j", 0.5, 0, 0.3663]], "relaxed_in": "r²SCAN", "starting_structure": "a measured one from the Crystallography Open Database"}, "values": {"energy_to_exchange_two_nearby_atoms_eV": 8.81}, "ground_state": {"method": "r²SCAN", "program": "dft", "energy_above_hull_meV_per_atom": 0, "magnetic_order": "none"}, "notes_on_the_results": {"notes": ["The cheapest pair that stays exchanged is B1–Ta2 (3.86 Å), whose exchange takes 8.81 eV.", "The exchanged Ta ends 0.9 Å and the exchanged B ends 0.9 Å from the site that it was given, so the energy is that of what the swap turns into, and not of a plain pair of antisites. The distances that shorten by 0.4 Å or more, to under 3.6 Å, are 1 Ta–Ta from 3.86 to 3.06 Å, 4 B–Ta from 2.91 to 2.37 Å, 2 B–Ta from 3.18 to 2.39 Å, 1 B–B from 2.36 to 1.64 Å, 2 B–Ta from 3.84 to 2.54 Å, 1 B–B from 2.54 to 1.70 Å and 11 more, which may include new bonds. Besides, 2 B and 1 Ta move by 0.9 to 1.6 Å.", "A learned potential (PET-OMat) gave DFT its first guesses, and found no other low minimum by pushing the atoms around this pair, leaving aside any in which it goes back. Also relaxed: B1–Ta2 (3.92 Å), 0.54 eV higher; B2–Ta2 (2.54 Å), 1.28 eV higher. B1–Ta2 (2.36 Å), B2–Ta1 (2.49 Å), B2–Ta2 (2.38 Å) and B1–Ta1 (2.44 Å) don't count, since on relaxing one of the two atoms goes back to its own site. Further pairs were relaxed only with that potential, which puts B2–Ta1 (4.00 Å), B1–Ta2 (3.84 Å), B1–Ta1 (5.25 Å) and B1–Ta1 (5.06 Å) higher, though it can misrank them."]}, "run_times": {"this_property": ["The learned potential PET-OMat, relaxations of a supercell with an antisite pair, 2 runs (63 atoms): 31 s (5 defect positions) and 61 s (6 defect positions) on 16 vCPUs.", "r²SCAN relaxation in a fixed cell, 9 runs (63 atoms, 3×3×3 k-mesh): from 88 s (5 steps) to 11 min (18 steps) on 16 vCPUs, summing to 50 min.", "r²SCAN single point, 16 runs (63 atoms): from 44 s to 2.7 min (both of those: 3×3×3 k-mesh, spin-polarised) on 16 vCPUs, summing to 22 min.", "r²SCAN single point, 2 runs (7 atoms): 3 s (243 k-points) and 15 s (1,944 k-points) on 4 vCPUs (Intel Xeon).", "Together these used 20 vCPU-hours.", "Its runs, timed or not, include those on the perfect crystal."]}}